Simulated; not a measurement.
{"series": "added O (2 for each (1×1) cell), on bare (110) faces of the class: compound semiconductor", "what_changes": "the material, and with it the slab's cell and thickness", "about": "These values are gathered from the members' own records, and the series may have further members that aren't given here. A pair of members is compared in the methods that have both. The methods disagree on it if two put it in opposite orders, each by more than any stated margin, and it's otherwise too close to tell if one is within that margin. Signs are counted likewise. A percentage is null where the mean size is within the margin. Agreement between methods doesn't show that they're right.", "quantities": [{"quantity": "the mean energy of 1/2 O₂(g) → O(surface), in eV", "methods_and_checks": ["r²SCAN+rVV10, on the lowest structures that a search on learned potentials and DFT's relaxations found. A mean or a change counts from the starting surface. RPBE, rev-vdW-DF2 and HSE06 are single points on the r²SCAN+rVV10 structures and lattice, and of those only rev-vdW-DF2 has dispersion. The cell keeps the untreated lattice, so a modified layer can be strained. Energies have no zero-point, thermal or spin–orbit terms, and none is a barrier. Against measurements, r²SCAN+rVV10 overbound atoms on metals by a mean 12% of their bonds (28% for halogens), where RPBE erred by 5%, and its shifts of levels were off by 38%. Both missed our marks. No binding energy was checked on a semiconductor."], "members": [{"member": "bare GaAs(110), at 8.9 per nm²", "note": "Back bonds broken in the cell: 12. Added atoms that lie beneath a neighbour: 8. Atoms other than H, N, O, S and halogens that lie over 1.2 Å from the starting places that they best match: 2 As (up to 3.8 Å; 2 lifted by over 1.5 Å, and at most 2.0). New bonds among the surface's own atoms: 1 As–As.", "r²SCAN+rVV10": -2.59, "RPBE": -2.11, "rev-vdW-DF2": -2.48, "HSE06": -2.39}, {"member": "bare InP(110), at 8.2 per nm²", "note": "Back bonds broken in the cell: 14. Added atoms that lie beneath a neighbour: 6. Atoms other than H, N, O, S and halogens that lie over 1.2 Å from the starting places that they best match: 2 In (up to 4.3 Å; 2 lifted by over 1.5 Å, and at most 3.2) and 2 P (up to 3.0 Å). New bonds among the surface's own atoms: 2 In–In and 2 P–P.", "r²SCAN+rVV10": -3.1, "RPBE": -2.65, "rev-vdW-DF2": -3.0, "HSE06": -2.95}], "agreement": {"margin": 0.03, "all methods": {"on_each_member's_sign": {"agree": 2, "disagree": 0}, "on_each_pair's_order": {"agree": 1, "disagree": 0}}, "RPBE against r²SCAN+rVV10": {"on_each_member's_sign": {"agree": 2, "disagree": 0}, "on_each_pair's_order": {"agree": 1, "disagree": 0}, "mean_difference": 0.465, "mean_absolute_difference_as_percent_of_the_mean_size": 16.3, "mean_absolute_difference_in_changes_between_members_as_percent_of_their_mean_size": 5.9}, "rev-vdW-DF2 against r²SCAN+rVV10": {"on_each_member's_sign": {"agree": 2, "disagree": 0}, "on_each_pair's_order": {"agree": 1, "disagree": 0}, "mean_difference": 0.105, "mean_absolute_difference_as_percent_of_the_mean_size": 3.7, "mean_absolute_difference_in_changes_between_members_as_percent_of_their_mean_size": 2.0}, "HSE06 against r²SCAN+rVV10": {"on_each_member's_sign": {"agree": 2, "disagree": 0}, "on_each_pair's_order": {"agree": 1, "disagree": 0}, "mean_difference": 0.175, "mean_absolute_difference_as_percent_of_the_mean_size": 6.2, "mean_absolute_difference_in_changes_between_members_as_percent_of_their_mean_size": 9.8}}}, {"quantity": "the rise of the vacuum level over the slab's inside, in eV", "methods_and_checks": ["r²SCAN+rVV10, on the lowest structures that a search on learned potentials and DFT's relaxations found. A mean or a change counts from the starting surface. RPBE, rev-vdW-DF2 and HSE06 are single points on the r²SCAN+rVV10 structures and lattice, and of those only rev-vdW-DF2 has dispersion. The cell keeps the untreated lattice, so a modified layer can be strained. Energies have no zero-point, thermal or spin–orbit terms, and none is a barrier. Against measurements, r²SCAN+rVV10 overbound atoms on metals by a mean 12% of their bonds (28% for halogens), where RPBE erred by 5%, and its shifts of levels were off by 38%. Both missed our marks. No binding energy was checked on a semiconductor. A rebuilt layer's shift of levels depends on the structure that its search ended in, which all the methods share. In 76 such layers a second search moved it by a mean 22% (0.24 eV) in r²SCAN+rVV10, and by up to 2 eV, with a change of sign. It moved 78 plain overlayers' shifts by a mean 4%, and seven of those by 0.05 to 0.5 eV."], "members": [{"member": "bare GaAs(110), at 8.9 per nm²", "r²SCAN+rVV10": 0.12, "RPBE": 0.14, "rev-vdW-DF2": 0.12, "HSE06": 0.14}, {"member": "bare InP(110), at 8.2 per nm²", "r²SCAN+rVV10": 0.17, "RPBE": 0.1, "rev-vdW-DF2": 0.1, "HSE06": 0.19}], "agreement": {"margin": 0.03, "all methods": {"on_each_member's_sign": {"agree": 2, "disagree": 0}, "on_each_pair's_order": {"agree": 0, "disagree": 1}}, "RPBE against r²SCAN+rVV10": {"on_each_member's_sign": {"agree": 2, "disagree": 0}, "on_each_pair's_order": {"agree": 0, "disagree": 1}, "mean_difference": -0.025, "mean_absolute_difference_as_percent_of_the_mean_size": 31.0, "mean_absolute_difference_in_changes_between_members_as_percent_of_their_mean_size": 180.0}, "rev-vdW-DF2 against r²SCAN+rVV10": {"on_each_member's_sign": {"agree": 2, "disagree": 0}, "on_each_pair's_order": {"agree": 0, "disagree": 0, "too_close_to_tell": 1}, "mean_difference": -0.035, "mean_absolute_difference_as_percent_of_the_mean_size": 24.1, "mean_absolute_difference_in_changes_between_members_as_percent_of_their_mean_size": 140.0}, "HSE06 against r²SCAN+rVV10": {"on_each_member's_sign": {"agree": 2, "disagree": 0}, "on_each_pair's_order": {"agree": 1, "disagree": 0}, "mean_difference": 0.02, "mean_absolute_difference_as_percent_of_the_mean_size": 13.8, "mean_absolute_difference_in_changes_between_members_as_percent_of_their_mean_size": 0.0}}}]}